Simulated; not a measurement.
{"formula": "CaO2", "space_group": "Pna2_1", "property": "phonon spectrum", "method": {"name": "harmonic phonons by finite displacements in r²SCAN", "program": "The DFT code for the forces and phonopy 4.13 for the interpolation, with our own scripts for the force constants and sums", "known_error": "In our tests of r²SCAN on insulators without moments, the highest optical frequency at Γ, without any longitudinal shift, was typically 1.3% from the measured one (91 crystals) and the entropy at 298 K 1.2% (62), with nine in ten within about 6 and 4%, but one soft polar mode was 30% too low."}, "notes": ["The force constants are from frozen waves at 9 distinct wavevectors, on a superlattice that is at least 13 Å across.", "The LO–TO splitting is from Born charges and ε∞ found by perturbation theory with r²SCAN.", "The sums over the modes are given whether or not the crystal survives to each temperature, and leave out anharmonicity and thermal expansion.", "An instability between the calculated wavevectors could be missed, as could a weak one to a uniform strain.", "The Debye temperature is that of a Debye spectrum with the same mean frequency, and can lie far from the usual one, which rests on the sound waves.", "The dispersion's lines are in the reciprocal axes of the conventional cell, and run from Γ up to the wave that doubles the primitive cell. A point with * is interpolated, which is least sure for the lowest branches, and can make a real mode imaginary. At ζ = 0 the longitudinal modes have their shift for that direction.", "Wavevectors q are in the reciprocal axes of the conventional cell.", "The remaining notes are on the crystal's structure and ground state.", "The gap in r²SCAN is typically 20 to 30% too narrow, by our tests."], "values": {"has_imaginary_modes": false, "highest_frequency_cm-1": 888, "optical_frequencies_at_gamma_cm-1": [139, 139, 177, 182, 184, 184, 208, 231, 233, 248, 261, 266, 267, 277, 283, 298, 302, 311, 313, 314, 324, 330, 338, 339, 345, 360, 361, 399, 404, 867, 871, 883, 888], "frequencies_at_zone_boundary_cm-1": {"q = (1/2, 0, 0)": [92, 92, 107, 107, 154, 154, 170, 170, 202, 202, 236, 236, 246, 246, 269, 269, 288, 288, 290, 290, 307, 307, 325, 325, 344, 344, 347, 347, 365, 365, 470, 470, 869, 869, 886, 886], "q = (0, 0, 1/2)": [96, 96, 99, 99, 164, 164, 169, 169, 193, 193, 215, 215, 250, 250, 271, 271, 302, 302, 308, 308, 330, 330, 334, 334, 353, 353, 357, 357, 384, 384, 392, 392, 876, 876, 877, 877], "q = (1/2, 0, 1/2)": [118, 118, 118, 118, 154, 154, 154, 154, 224, 224, 224, 224, 253, 253, 253, 253, 290, 290, 290, 290, 321, 321, 321, 321, 347, 347, 347, 347, 415, 415, 415, 415, 876, 876, 876, 876], "q = (0, 1/2, 0)": [128, 128, 179, 179, 189, 189, 197, 197, 215, 215, 242, 242, 256, 256, 265, 265, 275, 275, 296, 296, 303, 303, 315, 315, 320, 320, 333, 333, 341, 341, 411, 411, 875, 875, 878, 878], "q = (1/2, 1/2, 0)": [132, 132, 170, 170, 191, 191, 196, 196, 216, 216, 224, 224, 261, 261, 284, 284, 288, 288, 290, 290, 300, 300, 311, 311, 327, 327, 334, 334, 365, 365, 377, 377, 876, 876, 878, 878], "q = (1/2, 1/2, 1/2)": [158, 158, 161, 161, 181, 181, 200, 200, 218, 218, 244, 244, 269, 269, 278, 278, 291, 291, 295, 295, 306, 306, 311, 311, 336, 336, 341, 341, 363, 363, 364, 364, 868, 868, 885, 885], "q = (0, 1/2, 1/2)": [164, 164, 169, 169, 193, 193, 207, 207, 218, 218, 225, 225, 240, 240, 276, 276, 288, 288, 302, 302, 309, 309, 311, 311, 325, 325, 332, 332, 368, 368, 389, 389, 868, 868, 885, 885]}, "dispersion_cm-1": {"(ζ, 0, 0)": {"ζ = 0": [0, 0, 0, 139, 139, 177, 182, 184, 184, 208, 231, 233, 250, 265, 266, 267, 277, 298, 298, 302, 311, 313, 324, 330, 338, 339, 343, 355, 360, 399, 404, 494, 867, 871, 883, 888], "ζ = 1/4*": [47, 55, 83, 135, 148, 149, 170, 180, 208, 212, 229, 233, 244, 250, 271, 271, 279, 292, 293, 301, 310, 312, 325, 328, 336, 342, 347, 356, 358, 372, 440, 488, 868, 870, 884, 888], "ζ = 1/2": [92, 92, 107, 107, 154, 154, 170, 170, 202, 202, 236, 236, 246, 246, 269, 269, 288, 288, 290, 290, 307, 307, 325, 325, 344, 344, 347, 347, 365, 365, 470, 470, 869, 869, 886, 886]}, "(0, ζ, 0)": {"ζ = 0": [0, 0, 0, 139, 139, 177, 182, 184, 185, 214, 231, 233, 248, 261, 267, 268, 277, 283, 298, 311, 313, 314, 314, 330, 338, 339, 345, 360, 361, 395, 404, 492, 867, 871, 883, 888], "ζ = 1/4*": [82, 104, 152, 154, 162, 169, 172, 197, 221, 225, 232, 240, 240, 253, 266, 270, 287, 287, 291, 294, 304, 310, 311, 319, 332, 333, 342, 346, 346, 365, 389, 471, 869, 873, 880, 885], "ζ = 1/2": [128, 128, 179, 179, 189, 189, 197, 197, 215, 215, 242, 242, 256, 256, 265, 265, 275, 275, 296, 296, 303, 303, 315, 315, 320, 320, 333, 333, 341, 341, 411, 411, 875, 875, 878, 878]}, "(0, 0, ζ)": {"ζ = 0": [0, 0, 0, 139, 139, 177, 182, 184, 184, 208, 233, 248, 251, 261, 266, 267, 283, 298, 302, 311, 313, 314, 324, 327, 338, 339, 345, 360, 361, 399, 404, 430, 867, 871, 883, 888], "ζ = 1/4*": [52, 54, 95, 128, 130, 171, 174, 181, 185, 209, 224, 234, 251, 253, 271, 273, 290, 302, 303, 310, 319, 322, 329, 329, 343, 344, 352, 358, 367, 394, 399, 418, 869, 872, 881, 885], "ζ = 1/2": [96, 96, 99, 99, 164, 164, 169, 169, 193, 193, 215, 215, 250, 250, 271, 271, 302, 302, 308, 308, 330, 330, 334, 334, 353, 353, 357, 357, 384, 384, 392, 392, 876, 876, 877, 877]}}, "density_of_states": {"bin_width_cm-1": 50, "percent_of_modes": [0, 2, 7, 12, 15, 18, 23, 8, 3, 1, 0, 0, 0, 0, 0, 0, 0, 11]}, "mean_frequency_cm-1": 334, "mean_frequency_by_element_cm-1": {"Ca": 233, "O": 384}, "debye_temperature_of_the_mean_frequency_K": 640, "widest_gap_cm-1": 373, "branch_groups": [{"branches": 32, "range_cm-1": [0, 494], "kinetic_energy_percent": {"O": 63, "Ca": 37}}, {"branches": 4, "range_cm-1": [867, 888], "kinetic_energy_percent": {"O": 100}}], "zero_point_energy_meV_per_atom": 62.1, "vibrational_free_energy_meV_per_atom": {"50 K": 62, "100 K": 61, "200 K": 53, "298 K": 36, "600 K": -52, "1000 K": -224}, "vibrational_entropy_J_per_K_mol_atoms": {"50 K": 0.6, "100 K": 3.8, "200 K": 12.4, "298 K": 19.8, "600 K": 35.0, "1000 K": 47.2}, "isochoric_heat_capacity_J_per_K_mol_atoms": {"50 K": 1.8, "100 K": 8.2, "200 K": 16.5, "298 K": 19.9, "600 K": 23.3, "1000 K": 24.3}, "isochoric_specific_heat_at_298_K_J_per_g_K": 0.83, "mean_on_site_force_constant_N_per_m": {"Ca": 145, "O": 189}, "rms_displacement_along_one_axis_at_298_K_Å": {"Ca": 0.078, "O": 0.089}, "rms_displacement_along_one_axis_at_0_K_Å": {"Ca": 0.046, "O": 0.06}, "rms_displacement_by_axis_at_298_K_Å": {"Ca": {"a": 0.074, "b": 0.076, "c": 0.083}, "O": {"a": 0.091, "b": 0.089, "c": 0.088}}}, "structure": {"cell": {"a": 7.035, "b": 3.581, "c": 5.908}, "sites": [["Ca", "4a", 0.1264, 0.1534, 0], ["O", "4a", 0.081, 0.3492, 0.3933], ["O", "4a", 0.1653, 0.1592, 0.5946]], "relaxed_in": "r²SCAN", "starting_structure": "a calculated one from the Open Quantum Materials Database"}, "ground_state": {"method": "r²SCAN", "program": "dft", "energy_above_hull_meV_per_atom": 0, "magnetic_order": "none"}, "notes_on_the_results": {"notes": ["The optical frequencies at Γ are without the shift of the longitudinal modes, which takes none above the highest.", "The zone's boundary is listed only where a wave doubles the cell. The softest mode there has 59% of its kinetic energy on Ca and 41% on O, and moves the atoms mostly along c."]}, "run_times": {"this_property": ["r²SCAN single point, 82 runs: from 13 s (12 atoms, 64 k-points) to 55 s (24 atoms, 32 k-points) on 4 vCPUs (AMD EPYC), summing to 41 min.", "r²SCAN single point, 36 runs (48 atoms, 16 k-points): 12 to 19 s each on 16 vCPUs (AMD EPYC), summing to 9.7 min.", "r²SCAN DFPT permittivity and Born charges with their ground state (12 atoms, 60 k-points, further k-points of its own for the field's response): 9 s on 16 vCPUs (AMD EPYC).", "phonopy, phonon spectrum and thermal properties from given force constants (12 atoms): 5 s on 4 vCPUs (Intel Xeon).", "phonopy, phonon density of states from given force constants (12 atoms): 2 s on 4 vCPUs (Intel Xeon).", "phonopy, phonon dispersion from given force constants (12 atoms): 1 s on 4 vCPUs (Intel Xeon).", "Together these used 5.4 vCPU-hours."]}}